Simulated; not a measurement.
{"series": "infrared bands: dissociative adsorption, as the face changes (reaction: SiH₃CH₃(g) → SiH₂CH₃* + H*; crystal: Si; cover of the other sites: H; site's atoms: Ge and Ge)", "what_changes": "the face", "about": "These values are gathered from the members' own records, and the series may have further members that aren't given here. A pair of members is compared in the methods that have both. The methods disagree on it if two put it in opposite orders, each by more than any stated margin, and it's otherwise too close to tell if one is within that margin. Signs are counted likewise. A percentage is null where the mean size is within the margin. Agreement between methods doesn't show that they're right.", "quantities": [{"quantity": "the harmonic wavenumber of the mean C–H stretch of CH₃ on M, after the step, in cm⁻¹", "methods_and_checks": ["Plane-wave PAW DFT on slabs in VASP 6.6.1, with each method's force constants at its own minimum, for the atoms around the named group alone. In the quantity's name, M stands for an added group's central atom, A for one of the face's own atoms other than C, N, O or a chalcogen, and Hal for a halogen. A mean is over r²SCAN+rVV10's modes of that motion, by our code's assignment, whatever their phase or intensity, so neither it nor a highest mode need be where a member's band peaks. The other methods' modes are matched to those. Anharmonicity, which these values lack, lowers a stretch of H by about 4%, or more if it's hydrogen-bonded. Against 31 measured bands of groups on semiconductors, r²SCAN+rVV10's wavenumbers (with anharmonicity for stretches of H, and otherwise harmonic) are a median 0.6% off, or 12 cm⁻¹, with 12 too high. 30 are within 6%, and the worst is 7% off. Of 23 differences of 20 cm⁻¹ or more between like bands, 23 have the right sign, and their median error is 30%. That passed our marks, which were a median of 2.5%, nine in ten within 6%, four signs in five, and differences to 50%."], "members": [{"member": "(001)-2×1, at the two atoms of one dimer (bare Ge and bare Ge)", "note": "Here it's the mean C–H stretch of CH₃ on Si.", "r²SCAN+rVV10": 3076.0, "rev-vdW-DF2": 2989.0, "PBEsol": 3015.0}, {"member": "(110), at two bonded surface atoms (bare Ge and bare Ge)", "note": "Here it's the mean C–H stretch of CH₃ on Si.", "r²SCAN+rVV10": 3074.0, "rev-vdW-DF2": 2989.0, "PBEsol": 3013.0}], "agreement": {"margin": 10.0, "all methods": {"on_each_member's_sign": {"agree": 2, "disagree": 0}, "on_each_pair's_order": {"agree": 0, "disagree": 0, "too_close_to_tell": 1}}, "rev-vdW-DF2 against r²SCAN+rVV10": {"on_each_member's_sign": {"agree": 2, "disagree": 0}, "on_each_pair's_order": {"agree": 0, "disagree": 0, "too_close_to_tell": 1}, "mean_difference": -86.0, "mean_absolute_difference_as_percent_of_the_mean_size": 2.8, "mean_absolute_difference_in_changes_between_members_as_percent_of_their_mean_size": null}, "PBEsol against r²SCAN+rVV10": {"on_each_member's_sign": {"agree": 2, "disagree": 0}, "on_each_pair's_order": {"agree": 0, "disagree": 0, "too_close_to_tell": 1}, "mean_difference": -61.0, "mean_absolute_difference_as_percent_of_the_mean_size": 2.0, "mean_absolute_difference_in_changes_between_members_as_percent_of_their_mean_size": null}}}, {"quantity": "the harmonic wavenumber of the mean M–H stretch of MH₂, after the step, in cm⁻¹", "methods_and_checks": ["Plane-wave PAW DFT on slabs in VASP 6.6.1, with each method's force constants at its own minimum, for the atoms around the named group alone. In the quantity's name, M stands for an added group's central atom, A for one of the face's own atoms other than C, N, O or a chalcogen, and Hal for a halogen. A mean is over r²SCAN+rVV10's modes of that motion, by our code's assignment, whatever their phase or intensity, so neither it nor a highest mode need be where a member's band peaks. The other methods' modes are matched to those. Anharmonicity, which these values lack, lowers a stretch of H by about 4%, or more if it's hydrogen-bonded. Against 31 measured bands of groups on semiconductors, r²SCAN+rVV10's wavenumbers (with anharmonicity for stretches of H, and otherwise harmonic) are a median 0.6% off, or 12 cm⁻¹, with 12 too high. 30 are within 6%, and the worst is 7% off. Of 23 differences of 20 cm⁻¹ or more between like bands, 23 have the right sign, and their median error is 30%. That passed our marks, which were a median of 2.5%, nine in ten within 6%, four signs in five, and differences to 50%."], "members": [{"member": "(001)-2×1, at the two atoms of one dimer (bare Ge and bare Ge)", "note": "Here it's the mean Si–H stretch of SiH₂ on C and Ge.", "r²SCAN+rVV10": 2187.0, "rev-vdW-DF2": 2118.0, "PBEsol": 2123.0}, {"member": "(110), at two bonded surface atoms (bare Ge and bare Ge)", "note": "Here it's the mean Si–H stretch of SiH₂ on C and Ge.", "r²SCAN+rVV10": 2206.0, "rev-vdW-DF2": 2136.0, "PBEsol": 2130.0}], "agreement": {"margin": 10.0, "all methods": {"on_each_member's_sign": {"agree": 2, "disagree": 0}, "on_each_pair's_order": {"agree": 0, "disagree": 0, "too_close_to_tell": 1}}, "rev-vdW-DF2 against r²SCAN+rVV10": {"on_each_member's_sign": {"agree": 2, "disagree": 0}, "on_each_pair's_order": {"agree": 1, "disagree": 0}, "mean_difference": -69.5, "mean_absolute_difference_as_percent_of_the_mean_size": 3.2, "mean_absolute_difference_in_changes_between_members_as_percent_of_their_mean_size": 5.3}, "PBEsol against r²SCAN+rVV10": {"on_each_member's_sign": {"agree": 2, "disagree": 0}, "on_each_pair's_order": {"agree": 0, "disagree": 0, "too_close_to_tell": 1}, "mean_difference": -70.0, "mean_absolute_difference_as_percent_of_the_mean_size": 3.2, "mean_absolute_difference_in_changes_between_members_as_percent_of_their_mean_size": 63.2}}}, {"quantity": "the harmonic wavenumber of the highest heavy-atom stretch of CH₃ on M, after the step, in cm⁻¹", "methods_and_checks": ["Plane-wave PAW DFT on slabs in VASP 6.6.1, with each method's force constants at its own minimum, for the atoms around the named group alone. In the quantity's name, M stands for an added group's central atom, A for one of the face's own atoms other than C, N, O or a chalcogen, and Hal for a halogen. A mean is over r²SCAN+rVV10's modes of that motion, by our code's assignment, whatever their phase or intensity, so neither it nor a highest mode need be where a member's band peaks. The other methods' modes are matched to those. Anharmonicity, which these values lack, lowers a stretch of H by about 4%, or more if it's hydrogen-bonded. Against 31 measured bands of groups on semiconductors, r²SCAN+rVV10's wavenumbers (with anharmonicity for stretches of H, and otherwise harmonic) are a median 0.6% off, or 12 cm⁻¹, with 12 too high. 30 are within 6%, and the worst is 7% off. Of 23 differences of 20 cm⁻¹ or more between like bands, 23 have the right sign, and their median error is 30%. That passed our marks, which were a median of 2.5%, nine in ten within 6%, four signs in five, and differences to 50%."], "members": [{"member": "(001)-2×1, at the two atoms of one dimer (bare Ge and bare Ge)", "note": "Here it's the highest heavy-atom stretch of CH₃ on Si.", "r²SCAN+rVV10": 710.0, "rev-vdW-DF2": 690.0, "PBEsol": 697.0}, {"member": "(110), at two bonded surface atoms (bare Ge and bare Ge)", "note": "Here it's the highest heavy-atom stretch of CH₃ on Si.", "r²SCAN+rVV10": 710.0, "rev-vdW-DF2": 686.0, "PBEsol": 692.0}], "agreement": {"margin": 10.0, "all methods": {"on_each_member's_sign": {"agree": 2, "disagree": 0}, "on_each_pair's_order": {"agree": 0, "disagree": 0, "too_close_to_tell": 1}}, "rev-vdW-DF2 against r²SCAN+rVV10": {"on_each_member's_sign": {"agree": 2, "disagree": 0}, "on_each_pair's_order": {"agree": 0, "disagree": 0, "too_close_to_tell": 1}, "mean_difference": -22.0, "mean_absolute_difference_as_percent_of_the_mean_size": 3.1, "mean_absolute_difference_in_changes_between_members_as_percent_of_their_mean_size": null}, "PBEsol against r²SCAN+rVV10": {"on_each_member's_sign": {"agree": 2, "disagree": 0}, "on_each_pair's_order": {"agree": 0, "disagree": 0, "too_close_to_tell": 1}, "mean_difference": -15.5, "mean_absolute_difference_as_percent_of_the_mean_size": 2.2, "mean_absolute_difference_in_changes_between_members_as_percent_of_their_mean_size": null}}}, {"quantity": "the harmonic wavenumber of the mean umbrella of CH₃ on M, after the step, in cm⁻¹", "methods_and_checks": ["Plane-wave PAW DFT on slabs in VASP 6.6.1, with each method's force constants at its own minimum, for the atoms around the named group alone. In the quantity's name, M stands for an added group's central atom, A for one of the face's own atoms other than C, N, O or a chalcogen, and Hal for a halogen. A mean is over r²SCAN+rVV10's modes of that motion, by our code's assignment, whatever their phase or intensity, so neither it nor a highest mode need be where a member's band peaks. The other methods' modes are matched to those. Anharmonicity, which these values lack, lowers a stretch of H by about 4%, or more if it's hydrogen-bonded. Against 31 measured bands of groups on semiconductors, r²SCAN+rVV10's wavenumbers (with anharmonicity for stretches of H, and otherwise harmonic) are a median 0.6% off, or 12 cm⁻¹, with 12 too high. 30 are within 6%, and the worst is 7% off. Of 23 differences of 20 cm⁻¹ or more between like bands, 23 have the right sign, and their median error is 30%. That passed our marks, which were a median of 2.5%, nine in ten within 6%, four signs in five, and differences to 50%."], "members": [{"member": "(001)-2×1, at the two atoms of one dimer (bare Ge and bare Ge)", "note": "Here it's the mean umbrella of CH₃ on Si.", "r²SCAN+rVV10": 1261.0, "rev-vdW-DF2": 1234.0, "PBEsol": 1205.0}, {"member": "(110), at two bonded surface atoms (bare Ge and bare Ge)", "note": "Here it's the mean umbrella of CH₃ on Si.", "r²SCAN+rVV10": 1266.0, "rev-vdW-DF2": 1235.0, "PBEsol": 1206.0}], "agreement": {"margin": 10.0, "all methods": {"on_each_member's_sign": {"agree": 2, "disagree": 0}, "on_each_pair's_order": {"agree": 0, "disagree": 0, "too_close_to_tell": 1}}, "rev-vdW-DF2 against r²SCAN+rVV10": {"on_each_member's_sign": {"agree": 2, "disagree": 0}, "on_each_pair's_order": {"agree": 0, "disagree": 0, "too_close_to_tell": 1}, "mean_difference": -29.0, "mean_absolute_difference_as_percent_of_the_mean_size": 2.3, "mean_absolute_difference_in_changes_between_members_as_percent_of_their_mean_size": null}, "PBEsol against r²SCAN+rVV10": {"on_each_member's_sign": {"agree": 2, "disagree": 0}, "on_each_pair's_order": {"agree": 0, "disagree": 0, "too_close_to_tell": 1}, "mean_difference": -58.0, "mean_absolute_difference_as_percent_of_the_mean_size": 4.6, "mean_absolute_difference_in_changes_between_members_as_percent_of_their_mean_size": null}}}, {"quantity": "the harmonic wavenumber of the mean scissor of MH₂, after the step, in cm⁻¹", "methods_and_checks": ["Plane-wave PAW DFT on slabs in VASP 6.6.1, with each method's force constants at its own minimum, for the atoms around the named group alone. In the quantity's name, M stands for an added group's central atom, A for one of the face's own atoms other than C, N, O or a chalcogen, and Hal for a halogen. A mean is over r²SCAN+rVV10's modes of that motion, by our code's assignment, whatever their phase or intensity, so neither it nor a highest mode need be where a member's band peaks. The other methods' modes are matched to those. Anharmonicity, which these values lack, lowers a stretch of H by about 4%, or more if it's hydrogen-bonded. Against 31 measured bands of groups on semiconductors, r²SCAN+rVV10's wavenumbers (with anharmonicity for stretches of H, and otherwise harmonic) are a median 0.6% off, or 12 cm⁻¹, with 12 too high. 30 are within 6%, and the worst is 7% off. Of 23 differences of 20 cm⁻¹ or more between like bands, 23 have the right sign, and their median error is 30%. That passed our marks, which were a median of 2.5%, nine in ten within 6%, four signs in five, and differences to 50%."], "members": [{"member": "(001)-2×1, at the two atoms of one dimer (bare Ge and bare Ge)", "note": "Here it's the mean scissor of SiH₂ on C and Ge.", "r²SCAN+rVV10": 938.0, "rev-vdW-DF2": 905.0, "PBEsol": 887.0}, {"member": "(110), at two bonded surface atoms (bare Ge and bare Ge)", "note": "Here it's the mean scissor of SiH₂ on C and Ge.", "r²SCAN+rVV10": 938.0, "rev-vdW-DF2": 904.0, "PBEsol": 881.0}], "agreement": {"margin": 10.0, "all methods": {"on_each_member's_sign": {"agree": 2, "disagree": 0}, "on_each_pair's_order": {"agree": 0, "disagree": 0, "too_close_to_tell": 1}}, "rev-vdW-DF2 against r²SCAN+rVV10": {"on_each_member's_sign": {"agree": 2, "disagree": 0}, "on_each_pair's_order": {"agree": 0, "disagree": 0, "too_close_to_tell": 1}, "mean_difference": -33.5, "mean_absolute_difference_as_percent_of_the_mean_size": 3.6, "mean_absolute_difference_in_changes_between_members_as_percent_of_their_mean_size": null}, "PBEsol against r²SCAN+rVV10": {"on_each_member's_sign": {"agree": 2, "disagree": 0}, "on_each_pair's_order": {"agree": 0, "disagree": 0, "too_close_to_tell": 1}, "mean_difference": -54.0, "mean_absolute_difference_as_percent_of_the_mean_size": 5.8, "mean_absolute_difference_in_changes_between_members_as_percent_of_their_mean_size": null}}}]}